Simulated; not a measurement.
{"formula": "Sr2IrSi3", "space_group": "Fmmm", "property": "electric field gradients and quadrupole couplings", "method": {"name": "r²SCAN", "program": "dft", "known_error": "These runs use's own PAW data, which differ from the ground state's."}, "notes": ["The gradients are for atoms at rest. Vzz is the tensor's principal value of largest size. A coupling is the size of eQVzz/h, for the isotope's tabulated quadrupole moment Q (Stone, IAEA, INDC(NDS)-0833, 2021). A site's number counts its element's sites in the structure's order.", "Spin–orbit coupling is left out, which can move the gradients at and beside Ir. In our tests it moved some heavy elements' by next to nothing, and Bi's in Bi₂Se₃ by over half."], "caution": "Some of these results are doubtful; see the notes after them.", "structure": {"cell": {"a": 8.251, "b": 9.47, "c": 14.265}, "sites": [["Sr", "8f", 0.25, 0.25, 0.25], ["Sr", "8h", 0, 0.2453, 0], ["Ir", "8i", 0, 0, 0.1661], ["Si", "8i", 0, 0, 0.3286], ["Si", "16n", 0.2442, 0, 0.0855]], "relaxed_in": "r²SCAN", "starting_structure": "a calculated one from the Alexandria database"}, "values": {"sites": {"Sr1": {"Vzz_1e21_V_per_m2": 4.88, "asymmetry": 0.76, "isotope": "87Sr", "quadrupole_coupling_size_MHz": 36.0, "highest_NQR_line_MHz": 5.71}, "Sr2": {"Vzz_1e21_V_per_m2": 4.18, "asymmetry": 0.43, "isotope": "87Sr", "quadrupole_coupling_size_MHz": 30.8, "highest_NQR_line_MHz": 5.05}, "Ir": {"Vzz_1e21_V_per_m2": 32.4, "asymmetry": 0.02, "Vzz_axis": "along b", "isotope": "191Ir", "quadrupole_coupling_size_MHz": 640, "highest_NQR_line_MHz": 320}, "Si1": {"Vzz_1e21_V_per_m2": -2.82, "asymmetry": 0.27}, "Si2": {"Vzz_1e21_V_per_m2": -2.78, "asymmetry": 0.31}}}, "ground_state": {"method": "r²SCAN", "program": "dft", "energy_above_hull_meV_per_atom": 54, "magnetic_order": "none"}, "notes_on_the_results": {"notes": ["By Löwdin's projections in the DFT code, Ir's d orbitals hold 8.19 electrons, and dxy + dx²−y² − (dxz + dyz)/2 − dz² is −0.18, with z along the axis of Vzz. These counts move charge from anions to cations, so they compare only between sites with like neighbours, and to about 0.03 electron. A positive imbalance makes Vzz more positive, but uneven p orbitals, which aren't counted, often outweigh it.", "The gradient at Ir is less sure than the known error says.", "At Sr1, Sr2, Si1 and Si2, a coarser mesh of k-points may change the gradient by up to a quarter, or by 0.04 × 10²¹ V/m² where it is small."]}, "run_times": {"this_property": ["r²SCAN single point with electric field gradients (12 atoms, 720 k-points): 41 s on 4 vCPUs (Intel Xeon).", "r²SCAN single point with electric field gradients on a coarser k-mesh as a check (12 atoms, 360 k-points): 45 s on 4 vCPUs (Intel Xeon).", "r²SCAN single point (12 atoms, 360 k-points): 11 s on 16 vCPUs (AMD EPYC).", "Together these used 8.7 vCPU-minutes."]}}